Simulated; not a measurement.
{"formula": "BiFeO3", "space_group": "Pnma", "property": "effective masses", "method": {"name": "r²SCAN+U without spin–orbit coupling or phonons, as the bare bands' conductivity masses, averaged over each edge's carriers at 300 K", "program": "The DFT code and BoltzTraP2 26.3.1", "known_error": "We have no test on magnets, whose masses depend strongly on the functional and the U."}, "notes": ["A carrier's mass is the harmonic mean over directions.", "The distance to the next band is the least at one k-point, among the states within 0.1 eV of the edge.", "Spin–orbit coupling on its heavy atoms can change the masses markedly.", "The moments are held in their order, which a real crystal may have lost at 300 K. Another order, even of nearly the same energy, can halve or double a heavy mass.", "These masses can depend strongly on the U, and with the same U two codes differed by a quarter in one of our tests. Real carriers in such a crystal may hop as small polarons, which are left out.", "Coordinates of k are in the reciprocal axes of the conventional cell.", "The remaining notes are on the crystal's structure and ground state.", "A real form can lie above another if it is made at high pressure or temperature. DFT can also misrank two forms, as r²SCAN puts rutile above anatase, and hcp Co above bcc.", "In our tests on oxides, the gap in r²SCAN with a U missed measured ones by 0.5 eV on average, and was about as often too wide as too narrow.", "With spin–orbit coupling a gap in r²SCAN+U is usually too narrow, so it needn't be nearer the real one than the gap without.", "r²SCAN+U can choose the wrong magnetic order, or give one to a crystal that really has none."], "structure": {"cell": {"a": 5.663, "b": 7.81, "c": 5.437}, "sites": [["Bi", "4c", 0.0484, 0.25, 0.4916], ["Fe", "4a", 0, 0, 0], ["O", "4c", 0.4719, 0.25, 0.5961], ["O", "8d", 0.1989, 0.5462, 0.6946]], "relaxed_in": "r²SCAN+U (U = 2.5 eV on Fe)", "starting_structure": "a calculated one from the Materials Project"}, "values": {"electron_mass_mₑ": 2.2, "electron_masses_by_direction_mₑ": {"along a": 2.0, "along b": 2.2, "along c": 2.3}, "electron_density_of_states_mass_mₑ": 2.1, "effective_density_of_conduction_states_at_300_K_per_cm3": 7.6e+19, "conduction_bottom_at": "zone-boundary point k = (0, 0.5, 0.5)", "distance_to_the_next_conduction_band_of_its_spin_eV": 0.0, "hole_mass_mₑ": 1.8, "hole_masses_by_direction_mₑ": {"along b": 1.2, "along a": 1.5, "along c": 4.4}, "hole_density_of_states_mass_mₑ": 4.2, "effective_density_of_valence_states_at_300_K_per_cm3": 2.2e+20, "valence_top_at": "near k = (0.39, 0, 0.09)", "distance_to_the_next_valence_band_of_its_spin_eV": 0.0}, "ground_state": {"method": "r²SCAN+U", "program": "dft", "energy_above_hull_meV_per_atom": 23, "magnetic_order": "antiferromagnetic"}, "notes_on_the_results": {"notes": ["The remaining notes are on the crystal's structure and ground state.", "Another structure of this formula, a measured one (COD 2102909) in space group R3c, lies 19 meV per atom below the crystal."]}, "run_times": {"this_property": ["r²SCAN+U single point with band energies, 7 runs (20 atoms, 180 k-points, spin-polarised): from 21 s (bands at 1 k-point) to 79 s (bands at 320 k-points) on 16 vCPUs (AMD EPYC), summing to 6.4 min.", "BoltzTraP2, band interpolation and Boltzmann transport (20 atoms, 18 bands, 693 irreducible k-points): 39 s on 4 vCPUs (AMD EPYC).", "Together these used 1.8 vCPU-hours."]}}